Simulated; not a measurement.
{"formula": "Sm2O3", "space_group": "C2/m", "property": "lattice thermal conductivity", "of": {"temperature_K": 600}, "method": {"name": "the phonons' Boltzmann equation with three-phonon, four-phonon and isotope scattering, and wave-like tunnelling between branches, on forces from r²SCAN", "program": "Our DFT code, phono3py 4.13 and FourPhonon 1.3, with our own scripts for the force constants", "known_error": "In our tests near 300 K, some in PBEsol, crystals that were too anharmonic for this method or had imaginary modes came out at 0.3 to 4 times the measured value."}, "notes": ["An element's sites are numbered in the order in which the structure lists them.", "Wavevectors q are in the reciprocal axes of the conventional cell.", "Our tests of these vibrations against measurement had no crystal with a partly filled 4f shell in the core.", "The remaining notes are on the crystal's structure and ground state.", "A real form can lie above another if it is made at high pressure or temperature. DFT can also misrank two forms, as r²SCAN puts rutile above anatase, and hcp Co above bcc.", "Sm is calculated as trivalent, with its 4f electrons held in the core, so their moment and levels are left out. Its PAW file is pslibrary's, regenerated with an added f projector that was set by agreement with VASP.", "Sm's empty 4f level may really lie below the conduction band, and narrow the gap.", "The gap in r²SCAN is usually too narrow, unless a real 4f level lies inside it."], "caution": "Some of these results are doubtful; see the notes after them.", "values": {"conductivity_W_per_m_K": null}, "structure": {"cell": {"a": 14.229, "b": 3.614, "c": 8.856, "beta": 99.91}, "sites": [["Sm", "4i", 0.1348, 0, 0.4879], ["Sm", "4i", 0.1904, 0, 0.1377], ["Sm", "4i", 0.4663, 0, 0.188], ["O", "2a", 0, 0, 0], ["O", "4i", 0.027, 0, 0.6558], ["O", "4i", 0.2964, 0, 0.3743], ["O", "4i", 0.3248, 0, 0.0279], ["O", "4i", 0.3712, 0, 0.7155]], "relaxed_in": "r²SCAN", "starting_structure": "a measured one from the Crystallography Open Database"}, "ground_state": {"method": "r²SCAN", "program": "our DFT code", "energy_above_hull_meV_per_atom": 14, "magnetic_order_without_4f_moments": "none"}, "notes_on_the_results": {"notes": ["The conductivity isn't settled, since at 600 K the calculated widths of its phonons are on average 18.6% of their frequencies, counting none as over 100%, and we trust this perturbation theory only up to 8%. The fitted force constants give no imaginary phonon.", "The solution itself came to 1.29 W/(m K), as a mean over directions. That and the figures below may be far off, and count as no values. In our tests, crystals that were too anharmonic mostly came out at 0.4 to 0.9 times their measured conductivities, but CuI at 4 times. The force constants were fitted to the forces in 92 randomly displaced supercells, with Born charges found by perturbation theory in our DFT code with r²SCAN.", "By direction, the solution came to 1.42 W/(m K) along a, 1.27 along b and 1.19 along c.", "The heat capacity is 2.64 MJ/(m³ K). In displacements as large as classical thermal motion's, the cubic forces are 22% of the harmonic ones. The strongest bonds set that figure, which says little of a loosely held atom. Over all the modes, most of which carry little heat, the phonons' widths are on average 18.6% of their frequencies. Four-phonon collisions make 25% of the scattering of those that carry the heat.", "Half of the heat is carried by phonons below 55 cm⁻¹, and nine tenths below 354, in a spectrum that reaches 603. Half is carried by free paths of over 3.5 nm, in modes that hold 0.70% of the heat capacity. Half is carried by phonons that are faster than 2.6 km/s, and half by those that live longer than 1.1 ps. These medians follow whichever modes still carry the heat, so more scattering can raise them.", "By frequency, in steps of 50 cm⁻¹ from zero, the shares of the heat are 48, 15, 13, 9, 2, 1, 2, 2, 3 and 1%, with 4% above 500. By branch, counted from the lowest at each wavevector, the first 6 carry 15, 29, 10, 4, 2 and 2%, and the other 39 together 39%.", "These are the 8 modes with the largest shares of the heat on this mesh of 450 wavevectors, each with its number of equivalent wavevectors, its frequency, speed and lifetime, and their joint share: branch 2 at q = (1/3, 0, 0), ×2, 26 cm⁻¹, 3.2 km/s, 35 ps, 8.9%; branch 2 at q = (0, 0, 1/5), ×2, 22 cm⁻¹, 3.0 km/s, 20 ps, 4.6%; branch 1 at q = (1/3, 0, 0), ×2, 21 cm⁻¹, 2.6 km/s, 15 ps, 2.7%; branch 2 at q = (1/3, 1/15, −1/5), ×4, 40 cm⁻¹, 3.2 km/s, 5.6 ps, 2.3%; branch 2 at q = (0, 1/15, 1/5), ×4, 32 cm⁻¹, 3.3 km/s, 5.2 ps, 2.2%; branch 3 at q = (0, 0, 1/5), ×2, 46 cm⁻¹, 5.8 km/s, 2.6 ps, 2.2%; branch 1 at q = (0, 1/15, 1/5), ×4, 29 cm⁻¹, 2.9 km/s, 6.1 ps, 1.9%; branch 3 at q = (1/3, 0, 0), ×2, 39 cm⁻¹, 5.0 km/s, 3.1 ps, 1.9%. The modes nearest Γ also stand for the longer waves that the mesh misses, so their shares, and those of the lowest frequencies, depend on the mesh. The four-phonon rates are sampled at random, so the lifetime and share of a mode that is scattered mostly that way can be far off.", "It would be 28% higher without four-phonon scattering, the same with one isotope of each element, and the same by relaxation times. Tunnelling between modes gives 50% of it, or 0.65 W/(m K), which is left out of the shares of the heat above. Our own correction for the longest sound waves, which phono3py's mesh samples poorly, gives 9% of the conductivity. In grains of 100 nm, whose walls scatter every phonon, it is 1.20 W/(m K), or 93% as much. That includes 0.65 W/(m K) of tunnelling, which was calculated again with the walls' scattering added to the modes' widths. Of the heat in those grains, tunnelling aside, half is carried below 78 cm⁻¹ and nine tenths below 384, and the lowest three branches carry 47%. With tunnelling, the conductivity within such a grain is 1.24 W/(m K) along a, 1.24 along b and 1.13 along c. Tunnelling isn't calculated again for the mean values without four-phonon scattering and with one isotope of each element, but is held at 0.65 W/(m K).", "By the fitted force constants, the lowest optical mode at Γ is 64 cm⁻¹, with 71% of its kinetic energy on Sm (51% on Sm3 and 13% on Sm1) and 29% on O (23% on O3); and the lowest mode of the waves that double the cell, at q = (1/2, 1/2, 1/2), is 35 cm⁻¹, with 86% of its kinetic energy on Sm (76% on Sm3) and 14% on O (10% on O3). Under 40 cm⁻¹ the fit can be off by tens of cm⁻¹, and can hide a weak instability. A mode can be low because its atoms are heavy, so these shares needn't show which atom is held most loosely.", "At 600 K its phonons are strongly damped. Heat then also shifts their frequencies, which is left out, and can change the value by a third or more. The 4f levels of Sm, which scatter phonons and hold heat in a real crystal, are left out.", "A separate calculation of its harmonic spectrum, by frozen waves, found no imaginary mode at its own wavevectors.", "The remaining notes are on the crystal's structure and ground state.", "The crystal lies 14 meV per atom above another structure of this formula, a measured one (COD 1537836) in space group Ia-3."]}, "run_times": {"this_property": ["Drawing of randomly displaced supercells: 2 s on 4 vCPUs (AMD EPYC).", "Our DFT code, r²SCAN single point, 68 runs: from 8 s (75 atoms, 4 k-points) to 23 s (75 atoms, 8 k-points) on 16 vCPUs (AMD EPYC), summing to 15 min.", "Our DFT code, r²SCAN single point, 28 runs: from 21 s (45 atoms, 8 k-points) to 28 s (45 atoms, 2×2×2 k-mesh) on 4 vCPUs (AMD EPYC), summing to 11 min.", "Our DFT code, r²SCAN DFPT permittivity and Born charges with their ground state (15 atoms, 60 k-points, 80-point k-mesh for the field's response in a reduced basis, 192-point k-mesh for the sum of the electric susceptibility): 90 s on 16 vCPUs (AMD EPYC).", "phono3py and FourPhonon, phonon Boltzmann transport with three-phonon scattering and randomly sampled four-phonon processes, after a fit of force constants to given forces (15 atoms, 450 three-phonon q-points): 4.1 min on 16 vCPUs (AMD EPYC).", "Together these used 6.3 vCPU-hours."]}}